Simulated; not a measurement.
{"formula": "RbSbF6", "space_group": "R-3", "property": "spin–orbit splittings at the band edges", "method": {"name": "r²SCAN with spin–orbit coupling", "program": "our DFT code", "known_error": "In our tests on 11 semiconductors with no atom heavier than tellurium, r²SCAN's split-off energies were typically 5% under the measured ones (in Carrier and Wei, arXiv:cond-mat/0403409), while its gaps are usually too narrow, and its spin splittings have had only one test against measurement (Sakano et al., arXiv:1205.3005)."}, "notes": ["The bands, and so the gap, were made self-consistent with spin–orbit coupling, with no atom moved.", "The crystal has an inversion, which with time reversal keeps every level twofold, so no band's spins are split.", "Coordinates of k are in the reciprocal axes of the conventional cell.", "The remaining notes are on the crystal's structure and ground state.", "The gap of a halide in r²SCAN is typically 25 to 35% too narrow, by our tests."], "structure": {"cell": {"a": 7.616, "c": 7.703}, "sites": [["Rb", "3a", 0, 0, 0], ["Sb", "3b", 0, 0, 0.5], ["F", "18f", 0.0585, 0.2236, 0.6454]], "relaxed_in": "r²SCAN", "starting_structure": "a calculated one from the Materials Project"}, "values": {"r²SCAN_gap_without_the_coupling_eV": 6.27, "r²SCAN_gap_with_the_coupling_eV": 6.28, "valence_top_at": "zone-boundary point k = (0.5, 0, 0.5)", "conduction_bottom_at": "Γ", "valence_spin_splitting_meV": 0, "valence_spin_splitting_coefficient_α_eV_Å": 0, "conduction_spin_splitting_meV": 0, "conduction_spin_splitting_coefficient_α_eV_Å": 0}, "ground_state": {"method": "r²SCAN", "program": "our DFT code", "energy_above_hull_meV_per_atom": 0, "magnetic_order": "none"}, "repeats": [{"of": "a study of the band edges with spin–orbit coupling", "report": ["VASP calculated the crystal again in r²SCAN with spin–orbit coupling, self-consistently and with no atom moved. VASP's levels were taken at the k-points of our DFT code's edges. The bands without the coupling are our DFT code's.", "Band gap with the coupling: 6.26 eV, indirect, from the zone-boundary point k = (0.5, 0, 0.5) to Γ. At the conduction edge's k-point the direct gap is only 11 meV wider. Here k is in the reciprocal axes of the conventional cell.", "Without the coupling, neither edge is a threefold level that lies clear of the other bands, so no split-off energy is given.", "The crystal has an inversion, which with time reversal keeps every level twofold, so no band's spins are split."]}], "notes_on_the_results": {"notes": ["Without the coupling, neither edge is a threefold level that lies clear of the other bands, so no split-off energy is given."]}, "run_times": {"this_property": ["Our DFT code, r²SCAN+SOC single point with band energies (8 atoms, 81 k-points, with a search for the band edges over many further k-points): 6 s on 16 vCPUs (AMD EPYC)."]}}